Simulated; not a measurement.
{"formula": "Bi5CoFe4O15", "space_group": "P1", "property": "band gap", "method": {"name": "HSE06, without phonons or spin–orbit coupling, but for the values that name the coupling", "program": "dft", "known_error": "In our tests on 44 magnetic insulators of 3d metals, HSE06 missed the measured gap, mostly an edge of absorption, by 0.7 eV on average, and was usually too wide."}, "notes": ["Excitations within a partly filled d shell can absorb light far below this gap.", "That is with the moments along c, and is only an estimate, since a magnet's band edges may be other states in the two methods.", "The remaining notes are on the crystal's structure and ground state.", "r²SCAN+U can choose the wrong magnetic order, or give one to a crystal that really has none."], "caution": "The crystal's structure or ground state is in some doubt; see the notes after the results.", "values": {"band_gap_eV": 3.11, "gap_type": null, "least_direct_gap_eV": null, "band_gap_with_spin_orbit_eV": 2.96, "sizes_of_the_largest_moments_within_atomic_spheres_μB": {"Fe": 3.81, "Co": 2.81, "O": 0.37}}, "structure": {"cell": {"a": 3.755, "b": 5.972, "c": 15.083, "alpha": 87.53, "beta": 88.56, "gamma": 88.5}, "sites": [["Bi", "1a", 0, 0, 0], ["Bi", "1a", -0.0006, 0.7978, 0.5982], ["Bi", "1a", -0.006, 0.4007, 0.7997], ["Bi", "1a", 0.0239, 0.1825, 0.404], ["Bi", "1a", -0.0008, 0.5988, 0.2014], ["Co", "1a", 0.5547, 0.7146, 0.423], ["Fe", "1a", 0.5499, 0.3222, 0.625], ["Fe", "1a", 0.5547, 0.1204, 0.2276], ["Fe", "1a", 0.553, 0.5205, 0.0267], ["Fe", "1a", 0.5512, 0.9208, 0.8259], ["O", "1a", 0.0485, 0.4031, 0.6536], ["O", "1a", 0.052, 0.1956, 0.257], ["O", "1a", 0.0517, 0.601, 0.0551], ["O", "1a", 0.0502, -0.0008, 0.8547], ["O", "1a", 0.0512, 0.8084, 0.4524], ["O", "1a", 0.5613, 0.3985, 0.1531], ["O", "1a", 0.5549, 0.6042, 0.5505], ["O", "1a", 0.5577, 0.2012, 0.7517], ["O", "1a", 0.5527, 0.0099, 0.3566], ["O", "1a", 0.5577, 0.8032, 0.9534], ["O", "1a", 0.5795, 0.4905, 0.3521], ["O", "1a", 0.5857, 0.2756, 0.9556], ["O", "1a", 0.5796, 0.077, 0.5547], ["O", "1a", 0.5842, 0.8708, 0.1591], ["O", "1a", 0.5801, 0.6726, 0.7565]], "relaxed_in": "r²SCAN+U (U = 2.3 eV on Co and 2.5 eV on Fe)", "starting_structure": "a calculated one from the Materials Project"}, "ground_state": {"method": "r²SCAN+U", "program": "dft", "energy_above_hull_meV_per_atom": 16, "band_gap_eV": 2.26, "band_gap_with_spin_orbit_eV": 2.11, "magnetic_order": "antiferromagnetic"}, "notes_on_the_results": {"notes": ["Whether the gap is direct is left open, since the calculated cell, of 50 atoms, is nearly 10 copies of a smaller one, whose bands it folds together.", "The gap with spin–orbit coupling is HSE06's, less the 0.15 eV that the coupling takes from the gap in r²SCAN+U on this structure.", "The remaining notes are on the crystal's structure and ground state.", "The crystal's relaxation moved far from the starting structure.", "The ground state's band edges weren't searched for again with spin–orbit coupling, so its gap with that may be too wide."]}, "run_times": {"this_property": ["HSE06 single point with band energies (50 atoms, 12 k-points, bands at 8 k-points, spin-polarised): 3.0 min on 32 vCPUs (AMD EPYC)."]}}